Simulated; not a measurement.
{"formula": "Ca5Cu2", "space_group": "C2/c", "property": "Bader charges", "method": {"name": "r²SCAN, with Bader's analysis of the density", "program": "our DFT code", "known_error": "In our tests on over 100 crystals, our DFT code's and VASP's mean charges of an element differed by 0.01 e in the median, and by about 0.3 e at most, in perchlorates, where our DFT code's match a calculation with all the electrons."}, "notes": ["Sites are numbered by element in the order of the structure's list, and are given only where an element's atoms differ by 0.05 e or more.", "A Bader charge is not an oxidation state: in a salt it's usually smaller, and in an alloy it also counts how the atoms share the space.", "Our own script averages the atoms' charges, and gives any maximum of the density on a bond between two like atoms of a non-metal or metalloid to those atoms.", "Electrons between the atoms, as in an electride, count as an atom's unless the density has a maximum there."], "structure": {"cell": {"a": 16.933, "b": 6.84, "c": 7.601, "beta": 97.57}, "sites": [["Ca", "4e", 0, 0.0741, 0.25], ["Ca", "8f", 0.0926, 0.3987, 0.9189], ["Ca", "8f", 0.2161, 0.0802, 0.3146], ["Cu", "8f", 0.1108, 0.2055, 0.5807]], "relaxed_in": "r²SCAN", "starting_structure": "a calculated one, made by putting other elements into a structure from the Materials Project or the Crystallography Open Database and relaxing it with the learned potential PET-OMat"}, "values": {"mean_charges_e": {"Ca": 1.12, "Cu": -2.81}, "charges_of_unlike_sites_e": {"Ca1": 1.19, "Ca2": 1.15, "Ca3": 1.07}, "mean_basin_volumes_Å3": {"Ca": 20.6, "Cu": 57.5}}, "ground_state": {"method": "r²SCAN", "program": "our DFT code", "energy_above_hull_meV_per_atom": 33, "magnetic_order": "none"}, "run_times": {"this_property": ["Our DFT code, r²SCAN single point with Bader charges (14 atoms, 216 k-points): 20 s on 16 vCPUs (AMD EPYC)."]}}